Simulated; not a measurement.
{"formula": "Pd4SnGe", "space_group": "Pnma", "property": "orbital make-up of the electronic states", "method": {"name": "r²SCAN, with Löwdin's projections of the states", "program": "our DFT code", "known_error": "In our tests on 61 crystals, our DFT code and VASP agreed within 0.05 eV on a centre and 1 point on a share nine times in ten, but another choice of orbitals often changes a share by 10 to 60% of itself, and typically moves a centre by 0.1 eV, or by 0.3 for an early metal's d and 0.7 for a metal's p."}, "notes": ["Our DFT code projects the states on free atoms' orbitals, made orthogonal by Löwdin's method, and our own script averages over energy, so counts and shares are approximate.", "A shell's centre is the mean energy of the middle 80% of its filled states, over all its element's atoms, and its marks are the means around their 10% and 90% points. Its count includes its share of the bonds, so a formally empty shell has one too.", "Energies are from the Fermi level, and states are counted down to −12 eV, or −17 for Sn 5s, Sn 5p, Ge 4s and Ge 4p. A shell may have gaps between its marks, so its centre is a mean and needn't be a level. Weight in a distant band can pull a mark far out, and the centre too.", "Densities of states are of both spins, and are converged to about 5%, except beside narrow peaks and in dips. Those at the Fermi level are averaged over about 0.1 eV, so beside a steep edge they take in its tail.", "The rest of the states lies in shells that aren't named, such as most elements' outer s, or in no orbital, as between the atoms. Most metals' empty p shells aren't projected on, so their neighbours' counts and shares take in part of that weight.", "These states are calculated without spin–orbit coupling, which would split Sn 5p."], "structure": {"cell": {"a": 6.892, "b": 3.487, "c": 16.105}, "sites": [["Pd", "4c", 0.0107, 0.25, 0.0664], ["Pd", "4c", 0.0529, 0.25, 0.7931], ["Pd", "4c", 0.1295, 0.25, 0.5511], ["Pd", "4c", 0.1277, 0.25, 0.3452], ["Sn", "4c", 0.2578, 0.25, 0.1885], ["Ge", "4c", 0.2517, 0.25, 0.9436]], "relaxed_in": "r²SCAN", "starting_structure": "a calculated one from the Alexandria database"}, "values": {"filled_shells": {"Pd 4d": {"electrons_per_atom": 9.3, "centre_eV": -3.23, "lower_mark_eV": -5.1, "upper_mark_eV": -1.7}, "Sn 5s": {"electrons_per_atom": 1.4, "centre_eV": -8.1, "lower_mark_eV": -9.6, "upper_mark_eV": -2.1}, "Sn 5p": {"electrons_per_atom": 2.6, "centre_eV": -3.81, "lower_mark_eV": -6.2, "upper_mark_eV": -0.8}, "Ge 4s": {"electrons_per_atom": 1.4, "centre_eV": -9.49, "lower_mark_eV": -10.9, "upper_mark_eV": -2.4}, "Ge 4p": {"electrons_per_atom": 2.7, "centre_eV": -4.34, "lower_mark_eV": -6.1, "upper_mark_eV": -0.8}}, "states_at_the_fermi_level_per_eV_per_atom": 0.2, "mean_states_per_eV_per_atom_in_ranges_from_the_fermi_level": {"−1.5 to 0 eV": 0.43, "−0.3 to 0 eV": 0.22, "0 to 0.3 eV": 0.18, "0 to 1.5 eV": 0.28}, "shares_at_the_fermi_level_percent": {"Pd 4d": 39, "Sn 5p": 22, "Ge 4p": 20, "Sn 5s": 5, "Ge 4s": 4, "the rest": 11}, "states_at_the_fermi_level_per_eV_per_atom_of_its_element": {"Pd 4d": 0.11, "Sn 5s": 0.055, "Sn 5p": 0.26, "Ge 4s": 0.044, "Ge 4p": 0.24}}, "ground_state": {"method": "r²SCAN", "program": "our DFT code", "energy_above_hull_meV_per_atom": 11, "magnetic_order": "none"}, "notes_on_the_results": {"notes": ["Within 1.5 eV of the Fermi level the density of states, per eV and atom and averaged over about 0.1 eV, is highest (0.77) at the lower end of that range. Within 1.5 eV of the Fermi level it is lowest (0.15) at +0.35 eV."]}, "run_times": {"this_property": ["Our DFT code, r²SCAN single point with density of states (24 atoms, 150 k-points, 760-point k-mesh for the density of states): 3.2 min on 16 vCPUs (Intel Xeon)."]}}